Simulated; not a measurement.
{"layers_of": "NH2", "formula": "H2N", "series": "Only the coverage changes.", "face": "δ-Ni₂Si(100)", "about": "Part of a network of reactions for the thermal atomic layer deposition of Ni2Si on itself. The slab was cut from the crystal at rev-vdW-DF2's lattice (a = 5.016, b = 3.715, c = 7.040 Å), and is 6.9 Å thick, with its lowest 44% of atoms held and Ni outermost. In rev-vdW-DF2 it had the lowest surface energy, by only 1 to 3%, of 57 endings of 9 low-index faces that aren't polar, each in its smallest cell, at chemical potentials midway between those of the film's equilibria with its two neighbouring solids. In rev-vdW-DF2's tests of this slab with Cl, CO and an adatom, a finer k-mesh than the energies' moved an energy of adsorption by up to 0.007 eV (0.5%), a wider cell (where the site was the same) by 0.009 eV (0.7%), and more held layers by 0.07 eV (5.0%), where the percentages are of those energies' mean size. The film is taken to be this form of the crystal, though it may grow in another, or be amorphous.", "method": "Plane-wave PAW DFT in our DFT code. rev-vdW-DF2 made the structures and vibrations, from starts that learned potentials proposed, and r²SCAN+rVV10, optB88-vdW and RPBE are single points on those structures. optB88-vdW is close kin to rev-vdW-DF2, so their agreement shows little. RPBE has no dispersion, so it binds large fragments too weakly, to the slab and to each other. A star marks what is adsorbed. Energies are electronic, with no zero-point energy unless they say so. PET-MAD ran with D3 dispersion. The slab is Ni48Si24, with its lowest 32 atoms held, in a cell of 1.05 nm² by 22.5 Å, with a dipole correction. Its k-mesh is 2×2 shifted for structures and 3×3 for energies, which are extrapolated from a Gaussian smearing of 0.2 eV. Each energy had a search for lower electronic states. rev-vdW-DF2's also tested for a magnet, and the other methods have spin only where it found one. Each layer is the lowest that was found with every copy whole and touching the slab, and with no atom of the slab over about 1.8 Å from its site. It has to repeat with the cell, so an order that doesn't fit is missed. Copies may not come within bonding distance, of about 1.25 single bonds, except by metal, Si or B atoms, or as bare P. Nothing here tests a layer against breaking up, or against a compound of the film.", "known_errors": ["Against 9 binding energies of H, O and small molecules on Ru, Rh and Ir, derived from measurements, the mean absolute error was 0.33 eV (29% of the mean size) in rev-vdW-DF2, 0.49 (43%) in r²SCAN+rVV10, 0.33 (29%) in optB88-vdW and 0.29 (25%) in RPBE. In rev-vdW-DF2, all of them were too strong. RPBE's error is mostly that of NH₃ and two alkanes, which it binds too weakly or not at all. In rev-vdW-DF2, 7 differences between them of over 0.2 eV (0.61 on average) were 25% off, and 100% had the right sign. So rev-vdW-DF2 missed our pass mark (0.2 eV and 25%, with differences under 50% off and 85% right in sign). Trends between faces are barely tested. No measured case had a halogen, a precursor or a large ligand, or was on Mo or a compound.", "Against the 7 densest layers seen in vacuum on Ru and Rh, the mean absolute error was 0.10 of a layer (17% of the mean size) in rev-vdW-DF2, 0.14 (23%) in r²SCAN+rVV10, 0.10 (17%) in optB88-vdW and 0.08 (14%) in RPBE. Ours end where one more molecule binds by under 30 kT, partly at assumed temperatures, and Cl's and Br's were 56% and 31% too dense in rev-vdW-DF2, though slow sticking may limit the measured ones. Against 2 measured falls of binding with coverage on Ru, the mean absolute error was 0.18 eV (41% of the mean size) in rev-vdW-DF2, 0.15 (34%) in r²SCAN+rVV10, 0.18 (40%) in optB88-vdW and 0.07 (16%) in RPBE. So rev-vdW-DF2 met our pass mark (20% in the layers, and 0.2 eV and 50% in the falls). No measured case was of a large ligand, or on Mo or a compound.", "For 42 random fragments and faces, a search twice as long from another seed differed by 0.010 eV a copy on average over 216 counts (4% of their mean change with coverage), and 0.24 at worst, where no atom of the slab had moved by over 0.8 Å. Where one had, it was 0.037 eV a copy on average over 69 counts (11% of their mean change with coverage), and 0.23 at worst.", "In 54 random cases with no spin in the narrower cells, VASP's r²SCAN+rVV10 gave the changes in a copy's mean energy with coverage within 0.011 eV of this program's on average (2.4% of their mean size), and 0.05 eV at worst."], "search": "At each count the learned potential PET-MAD began 80 to 112 relaxations, of ordered and random arrangements and of changes to the lowest. Another learned potential also ranked the lowest, with short anneals. DFT relaxed up to 4 of each count, and a lower one may exist.", "reaction": "NH3(g) → NH2* + 0.5 H2(g)", "how_to_read": "A further copy's energy is the mean for those added since the row before. Structures have z from the clean slab's highest atom. Distances between copies leave out H. Only the last listed copy vibrates, with everything else still, and it needn't be a typical one.", "clean_face_in_rev-vdW-DF2": {"sides_Å": [[10.24, 0.0], [-0.55, 10.22]], "repeats_of_its_smallest_cell": 4, "work_function_eV": 4.95, "highest_atoms_Å": "Ni 7.19 0.84 -2.36; Ni 4.50 3.40 -2.36; Ni 9.34 8.51 -2.36; Ni 1.80 5.95 -2.36; Ni 5.19 6.83 -1.86; Ni 2.49 9.38 -1.86; Ni 7.89 4.27 -1.86; Ni 0.35 1.72 -1.85; Ni 6.86 8.59 -1.33; Ni 4.71 0.92 -1.33; Ni 9.55 6.03 -1.33; Ni 2.01 3.48 -1.33; Si 8.38 10.20 -0.63; Si 6.24 2.53 -0.63; Si 0.85 7.64 -0.63; Si 3.54 5.09 -0.63; Si 4.67 8.98 -0.65; Si 2.52 1.31 -0.65; Si 7.36 6.42 -0.64; Si -0.17 3.87 -0.65; Ni 3.08 7.30 -0.69; Ni 0.39 9.86 -0.69; Ni 5.78 4.75 -0.69; Ni 8.47 2.20 -0.69; Ni 6.74 0.36 0.00; Ni 4.04 2.91 0.00; Ni 8.88 8.02 0.00; Ni 1.34 5.47 0.00"}, "layers": [{"copies": 1, "per_nm²": 1.0, "each_further_copy_eV": {"rev-vdW-DF2": -0.8, "r²SCAN+rVV10": -0.93, "optB88-vdW": -0.8, "RPBE": -0.32, "range": "0.61 eV, 86% of their mean size (0.13 eV without RPBE)", "signs": "agree"}, "in_rev-vdW-DF2": {"copies_by_their_bonds": {"N to 1 Ni and 1 Si": 1}, "bonds_to_the_slab_Å": {"N–Ni": "1.99", "N–Si": "1.83"}, "mean_bader_charge_e": -0.62, "work_function_eV": 4.48, "largest_move_of_a_slab_atom_Å": 0.1, "the_last_copy's_wavenumbers_cm-1": "158 328 523 617 724 779 1498 3360 3454", "structure_Å": "N 7.74 6.82 1.08; H 8.22 6.11 1.64; H 7.00 7.26 1.64"}}, {"copies": 4, "per_nm²": 3.8, "each_further_copy_eV": {"rev-vdW-DF2": -0.59, "r²SCAN+rVV10": -0.69, "optB88-vdW": -0.59, "RPBE": -0.1, "range": "0.59 eV, 120% of their mean size (0.10 eV without RPBE)", "signs": "agree"}, "mean_of_all_copies_eV": {"rev-vdW-DF2": -0.64, "r²SCAN+rVV10": -0.75, "optB88-vdW": -0.65, "RPBE": -0.15}, "in_rev-vdW-DF2": {"copies_by_their_bonds": {"N to 1 Ni and 1 Si": 4}, "bonds_to_the_slab_Å": {"N–Ni": "1.98 to 1.99", "N–Si": "1.85 to 1.86"}, "to_the_nearest_other_copy_Å": "3.71", "mean_bader_charge_e": -0.66, "work_function_eV": 3.48, "largest_move_of_a_slab_atom_Å": 0.08, "the_last_copy's_wavenumbers_cm-1": "191 308 494 541 650 703 1504 3354 3436", "structure_Å": "N 5.04 9.38 1.09; H 5.48 8.65 1.66; H 4.29 9.79 1.65; N 7.74 6.83 1.09; H 8.18 6.10 1.66; H 6.98 7.24 1.65; N 0.20 4.27 1.09; H 0.64 3.54 1.66; H -0.56 4.68 1.65; N 2.89 1.71 1.09; H 3.33 0.99 1.66; H 2.14 2.13 1.65"}}, {"copies": 6, "per_nm²": 5.7, "each_further_copy_eV": {"rev-vdW-DF2": -0.24, "r²SCAN+rVV10": -0.28, "optB88-vdW": -0.34, "RPBE": 0.23, "range": "0.57 eV, 209% of their mean size (0.10 eV without RPBE)", "signs": "differ, but only by RPBE's"}, "mean_of_all_copies_eV": {"rev-vdW-DF2": -0.51, "r²SCAN+rVV10": -0.59, "optB88-vdW": -0.54, "RPBE": -0.03}, "in_rev-vdW-DF2": {"copies_by_their_bonds": {"N to 1 Ni and 1 Si": 6}, "bonds_to_the_slab_Å": {"N–Ni": "1.99 to 2.02", "N–Si": "1.84 to 1.87"}, "to_the_nearest_other_copy_Å": "3.28 to 3.66", "mean_bader_charge_e": -0.67, "work_function_eV": 2.9, "largest_move_of_a_slab_atom_Å": 0.57, "the_last_copy's_wavenumbers_cm-1": "183 288 486 607 654 723 1495 3358 3451", "structure_Å": "N 9.32 3.07 0.81; H 9.94 2.53 1.43; H 8.65 3.62 1.36; N 7.79 6.79 1.12; H 7.05 7.21 1.70; H 8.27 6.07 1.66; N 3.93 8.18 0.82; H 3.25 8.73 1.36; H 4.55 7.64 1.43; N 2.94 1.68 1.13; H 3.43 0.96 1.67; H 2.21 2.10 1.70; N 2.55 5.30 1.55; H 2.45 4.49 2.16; H 2.77 6.12 2.11; N 7.95 0.19 1.55; H 7.84 -0.62 2.16; H 8.17 1.01 2.11"}}, {"copies": 8, "per_nm²": 7.6, "each_further_copy_eV": {"rev-vdW-DF2": -0.03, "r²SCAN+rVV10": -0.18, "optB88-vdW": 0.06, "RPBE": 0.42, "range": "0.60 eV, 348% of their mean size (0.24 eV without RPBE)", "signs": "differ"}, "mean_of_all_copies_eV": {"rev-vdW-DF2": -0.39, "r²SCAN+rVV10": -0.49, "optB88-vdW": -0.39, "RPBE": 0.08}, "in_rev-vdW-DF2": {"copies_by_their_bonds": {"N to 2 Ni": 4, "N to 1 Ni and 1 Si": 4}, "bonds_to_the_slab_Å": {"N–Ni": "1.95 to 2.00", "N–Si": "1.85"}, "to_the_nearest_other_copy_Å": "3.30", "mean_bader_charge_e": -0.55, "work_function_eV": 2.8, "largest_move_of_a_slab_atom_Å": 0.44, "the_last_copy_is_bonded": "N to 2 Ni", "the_last_copy's_wavenumbers_cm-1": "154 284 444 570 575 604 1497 3349 3430", "structure_Å": "N 7.91 1.58 1.31; H 8.58 1.09 1.90; H 7.39 2.22 1.92; N 0.25 4.31 1.11; H 0.72 3.59 1.68; H -0.49 4.73 1.68; N 5.09 9.42 1.11; H 5.56 8.71 1.68; H 4.36 9.84 1.68; N -0.18 9.25 1.31; H 0.49 8.75 1.90; H -0.70 9.88 1.92; N 2.95 1.75 1.11; H 3.41 1.04 1.68; H 2.21 2.17 1.68; N 2.52 6.69 1.31; H 3.19 6.20 1.90; H 1.99 7.33 1.92; N 7.79 6.86 1.11; H 8.26 6.15 1.68; H 7.05 7.28 1.68; N 5.22 4.14 1.31; H 4.69 4.77 1.92; H 5.88 3.64 1.90"}}, {"copies": 10, "per_nm²": 9.6, "each_further_copy_eV": {"rev-vdW-DF2": 0.36, "r²SCAN+rVV10": 0.35, "optB88-vdW": 0.2, "RPBE": 1.07, "range": "0.87 eV, 176% of their mean size (0.16 eV without RPBE)", "signs": "agree"}, "mean_of_all_copies_eV": {"rev-vdW-DF2": -0.24, "r²SCAN+rVV10": -0.32, "optB88-vdW": -0.27, "RPBE": 0.28}, "in_rev-vdW-DF2": {"copies_by_their_bonds": {"N to 1 Ni and 1 Si": 7, "N to 1 Ni": 2, "N to 2 Ni": 1}, "bonds_to_the_slab_Å": {"N–Ni": "1.89 to 2.05", "N–Si": "1.81 to 1.86"}, "to_the_nearest_other_copy_Å": "2.80 to 3.50", "mean_bader_charge_e": -0.6, "work_function_eV": 2.86, "largest_move_of_a_slab_atom_Å": 0.62, "the_last_copy_is_bonded": "N to 1 Ni and 1 Si", "the_last_copy's_wavenumbers_cm-1": "165 384 502 635 688 748 1488 3328 3428", "structure_Å": "N 1.80 0.43 0.87; H 1.14 0.90 1.50; H 2.43 -0.17 1.41; N 5.25 2.87 1.44; H 5.15 2.09 2.09; H 5.52 3.72 1.94; N 6.48 5.74 0.72; H 7.01 5.27 1.46; H 5.62 6.27 1.10; N 1.02 6.71 1.33; H 1.76 6.96 1.99; H 0.10 6.64 1.79; N 2.31 3.85 1.45; H 2.70 4.22 2.32; H 1.64 3.13 1.73; N 3.98 6.83 1.35; H 3.58 5.97 1.74; H 3.80 7.57 2.03; N 8.40 0.33 1.22; H 8.54 1.20 1.75; H 8.46 -0.53 1.79; N 9.17 3.28 0.81; H 9.74 2.72 1.46; H 8.69 4.01 1.35; N 8.49 7.88 1.96; H 9.20 8.08 2.67; H 7.84 7.20 2.34; N 4.98 9.49 1.17; H 5.49 8.84 1.77; H 4.19 9.91 1.67"}}, {"copies": 12, "per_nm²": 11.5, "mean_of_all_copies_eV": {"rev-vdW-DF2": -0.11, "r²SCAN+rVV10": -0.17, "optB88-vdW": -0.15, "RPBE": 0.42}, "in_rev-vdW-DF2": {"copies_by_their_bonds": {"N to 1 Ni and 1 Si": 8, "N to 2 Ni": 2, "N to 1 Si": 2}, "bonds_to_the_slab_Å": {"N–Ni": "1.96 to 2.07", "N–Si": "1.79 to 1.86"}, "to_the_nearest_other_copy_Å": "2.70 to 2.96", "mean_bader_charge_e": -0.66, "work_function_eV": 2.58, "largest_move_of_a_slab_atom_Å": 1.62, "the_last_copy_is_bonded": "N to 1 Ni and 1 Si", "the_last_copy's_wavenumbers_cm-1": "233 409 550 624 838 872 1441 3109 3327", "structure_Å": "N 0.54 5.19 1.84; H 1.22 5.32 2.58; H -0.32 5.69 2.07; N 5.38 10.30 1.84; H 6.06 10.42 2.58; H 4.52 10.80 2.07; N 5.64 3.91 1.34; H 6.39 3.34 1.73; H 5.20 4.43 2.11; N 0.24 9.02 1.34; H 1.00 8.45 1.73; H -0.19 9.53 2.11; N 8.08 6.68 1.13; H 8.33 5.79 1.57; H 7.45 7.19 1.78; N 3.24 1.57 1.13; H 3.49 0.68 1.57; H 2.61 2.08 1.78; N 3.17 5.53 1.14; H 3.15 4.73 1.78; H 3.66 6.32 1.57; N 8.57 0.42 1.14; H 8.55 -0.38 1.78; H 9.05 1.21 1.57; N 5.69 7.64 2.13; H 5.65 6.64 1.91; H 5.19 7.85 3.00; N 0.85 2.53 2.13; H 0.81 1.53 1.92; H 0.35 2.74 3.00; N 9.03 3.49 0.59; H 8.53 3.28 1.47; H 8.59 4.33 0.17; N 3.63 8.60 0.59; H 3.14 8.39 1.47; H 3.19 9.44 0.17"}}, {"copies": 14, "per_nm²": 13.4, "mean_of_all_copies_eV": {"rev-vdW-DF2": 0.04, "r²SCAN+rVV10": -0.03, "optB88-vdW": -0.02, "RPBE": 0.57}, "in_rev-vdW-DF2": {"copies_by_their_bonds": {"N to 1 Ni and 1 Si": 8, "N to 2 Ni": 2, "N to 1 Si": 2, "N to 1 Ni": 2}, "bonds_to_the_slab_Å": {"N–Ni": "1.87 to 2.08", "N–Si": "1.77 to 1.85"}, "to_the_nearest_other_copy_Å": "2.58 to 2.77", "mean_bader_charge_e": -0.62, "work_function_eV": 3.04, "largest_move_of_a_slab_atom_Å": 1.67, "the_last_copy_is_bonded": "N to 1 Ni", "the_last_copy's_wavenumbers_cm-1": "117 265 356 431 622 785 1513 3302 3392", "structure_Å": "N 0.60 5.10 1.91; H 1.33 5.23 2.62; H -0.26 5.54 2.23; N 6.10 -0.06 1.91; H 6.88 -0.04 2.57; H 5.38 0.59 2.30; N 6.09 4.30 1.40; H 7.02 4.01 1.72; H 5.67 4.79 2.20; N 0.74 9.34 1.29; H 1.67 9.03 1.58; H 0.34 9.85 2.09; N 8.25 6.70 0.89; H 8.44 5.79 1.30; H 7.56 7.15 1.53; N 3.43 1.63 0.89; H 3.70 0.74 1.33; H 2.76 2.07 1.56; N 3.23 5.45 1.14; H 3.28 4.61 1.73; H 3.76 6.20 1.58; N 8.72 0.33 1.09; H 8.81 -0.47 1.75; H 9.20 1.14 1.49; N 5.81 7.50 2.00; H 5.75 6.53 1.70; H 5.47 7.64 2.95; N 1.01 2.45 2.06; H 0.96 1.46 1.79; H 0.58 2.59 2.97; N 9.10 3.43 0.62; H 8.63 3.15 1.49; H 8.63 4.26 0.22; N 3.71 8.56 0.61; H 3.28 8.29 1.50; H 3.25 9.41 0.23; N 4.87 2.36 2.90; H 3.93 2.57 3.28; H 5.52 2.90 3.49; N 9.23 8.20 2.82; H 8.66 7.45 3.22; H 10.04 8.28 3.44"}}, {"copies": 15, "per_nm²": 14.3, "mean_of_all_copies_eV": {"rev-vdW-DF2": 0.17, "r²SCAN+rVV10": 0.11, "optB88-vdW": 0.11, "RPBE": 0.76}, "in_rev-vdW-DF2": {"copies_by_their_bonds": {"N to 1 Ni and 1 Si": 10, "N to 1 Ni": 3, "N to 1 Si": 2}, "bonds_to_the_slab_Å": {"N–Ni": "1.94 to 2.08", "N–Si": "1.76 to 1.89"}, "to_the_nearest_other_copy_Å": "2.60 to 2.87", "mean_bader_charge_e": -0.65, "work_function_eV": 3.03, "largest_move_of_a_slab_atom_Å": 1.62, "the_last_copy_is_bonded": "N to 1 Ni and 1 Si", "the_last_copy's_wavenumbers_cm-1": "250 461 567 678 798 853 1524 3322 3392", "structure_Å": "N 9.12 8.55 2.28; H 9.82 9.16 2.72; H 8.99 7.77 2.94; N 5.78 4.98 1.33; H 6.71 4.82 1.73; H 5.20 4.26 1.76; N 8.90 3.60 0.58; H 8.35 3.54 1.44; H 8.58 4.45 0.08; N 0.27 5.39 1.86; H 0.95 5.52 2.61; H -0.30 6.24 1.76; N 6.23 9.31 1.80; H 5.70 9.72 2.58; H 7.17 9.01 2.12; N 4.46 7.38 0.78; H 5.03 6.52 1.04; H 3.92 7.68 1.61; N 1.84 8.16 1.76; H 2.24 7.31 2.16; H 1.01 8.34 2.34; N 9.08 0.71 1.12; H 9.44 1.60 1.46; H 9.18 -0.02 1.84; N 6.41 2.01 1.26; H 5.51 1.90 1.77; H 7.07 2.49 1.87; N 0.75 2.76 2.23; H 1.77 2.60 2.36; H 0.36 3.09 3.11; N 3.00 5.05 1.21; H 2.89 4.17 1.73; H 3.56 5.70 1.77; N 1.79 0.51 0.75; H 1.07 1.00 1.29; H 2.34 -0.09 1.37; N 4.02 9.93 0.43; H 4.06 10.56 1.24; H 3.15 9.39 0.51; N 3.69 2.35 2.12; H 4.16 2.80 2.91; H 3.33 1.45 2.46; N 7.85 6.68 0.98; H 8.25 5.87 1.47; H 7.13 7.07 1.60"}}, {"copies": 16, "per_nm²": 15.3, "mean_of_all_copies_eV": {"rev-vdW-DF2": 0.39, "r²SCAN+rVV10": 0.32, "optB88-vdW": 0.36, "RPBE": 1.01}, "in_rev-vdW-DF2": {"copies_by_their_bonds": {"N to 1 Ni and 1 Si": 10, "N to 1 Ni": 5, "N to 1 Si": 1}, "bonds_to_the_slab_Å": {"N–Ni": "1.91 to 2.13", "N–Si": "1.79 to 1.87"}, "to_the_nearest_other_copy_Å": "2.51 to 2.73", "mean_bader_charge_e": -0.59, "work_function_eV": 3.36, "largest_move_of_a_slab_atom_Å": 1.07, "the_last_copy_is_bonded": "N to 1 Ni and 1 Si", "the_last_copy's_wavenumbers_cm-1": "372 474 535 745 806 1124 1526 2644 3468", "structure_Å": "N 0.34 5.55 2.18; H 0.43 6.42 2.71; H 0.89 4.87 2.73; N 3.18 2.98 2.05; H 3.87 2.85 2.80; H 2.51 2.21 2.16; N 0.94 3.44 0.38; H 1.43 3.76 1.23; H 0.64 2.49 0.62; N 6.46 8.22 0.53; H 6.83 8.76 1.32; H 6.14 7.28 0.90; N 1.65 8.42 2.06; H 0.83 8.61 2.64; H 2.13 7.65 2.54; N 5.77 2.82 1.12; H 6.03 3.66 1.64; H 5.77 1.94 1.71; N 3.77 0.61 0.43; H 4.12 1.06 1.28; H 3.50 -0.34 0.65; N 8.29 6.45 1.10; H 9.06 5.87 1.52; H 7.68 6.79 1.86; N 6.08 0.34 2.05; H 6.83 0.24 2.75; H 5.46 -0.46 2.22; N 8.70 3.59 0.85; H 9.19 3.53 1.76; H 7.80 4.05 0.99; N 1.31 0.72 0.91; H 1.80 0.21 1.65; H 0.33 0.86 1.15; N 8.91 8.73 2.28; H 9.55 9.43 2.67; H 8.92 7.96 2.96; N 8.60 0.65 1.03; H 8.64 1.62 1.36; H 8.67 -0.08 1.78; N 3.95 8.14 0.73; H 3.40 8.61 1.46; H 4.49 7.38 1.19; N 5.69 5.66 1.37; H 4.90 5.22 1.85; H 6.51 5.46 1.95; N 2.93 5.49 1.16; H 3.27 6.29 1.69; H 2.93 4.62 1.77"}}], "denser_layers": "With 17 copies PET-MAD's relaxations left no such layer: two copies came within bonding distance (29 starts); one of the slab's atoms left its site (3 starts). DFT didn't try that count. Beyond 15 in the cell further copies bind over 3.5 eV more weakly than a lone one in rev-vdW-DF2, so those rows are forced packings. A real layer may saturate well before that, or take up more by rebuilding the face further.", "lower_structures": ["In rev-vdW-DF2, with 16 in the cell, a start in which two copies came within bonding distance ended 4.33 eV a cell lower, so that layer is at best metastable."], "whether_the_methods_agree_on_further_copies": {"margin_eV": 0.05, "on_each_member's_sign": {"agree": 3, "disagree": 2}, "on_each_pair's_order": {"agree": 10, "disagree": 0}}, "doubts": ["Some of these results are doubtful; see the notes after them."], "notes_on_the_results": {"doubts": ["With 12, 14, 15, 16 in the cell, atoms of the slab move by up to 1.7 Å, which the listed structures don't show. So those energies include a lifting of atoms or a rebuilding of the face, which wasn't searched for itself. They can lie several eV a cell above the lowest, so no further copy's energy is listed between such a row and the next."]}, "run_times": ["a search for a fragment's layers with the learned potential PET-MAD (132 atoms): 3,826 s on 16 vCPUs (AMD EPYC).", "anneals by molecular dynamics, and relaxations with a learned potential, and not DFT, 9 runs (75 to 120 atoms): 78 to 135 s each on one shared H100.", "relaxations with a learned potential, and not DFT, 9 runs (75 to 120 atoms): 1 to 5 s each on one shared H100.", "rev-vdW-DF2 relaxation of a slab in our DFT code, 36 runs (72 to 120 atoms): 23 to 593 s each on 16 vCPUs (AMD EPYC).", "rev-vdW-DF2 single point on a slab in our DFT code, with a search for lower electronic states, 11 runs (72 to 120 atoms): 21 to 506 s each on 16 vCPUs (AMD EPYC).", "r²SCAN+rVV10 single point on a slab in our DFT code, with a search for lower electronic states, 10 runs (72 to 120 atoms): 89 to 212 s each on 16 vCPUs (AMD EPYC).", "optB88-vdW single point on a slab in our DFT code, with a search for lower electronic states, 10 runs (72 to 120 atoms): 32 to 68 s each on 16 vCPUs (AMD EPYC).", "RPBE single point on a slab in our DFT code, with a search for lower electronic states, 10 runs (72 to 120 atoms): 26 to 54 s each on 16 vCPUs (AMD EPYC).", "rev-vdW-DF2 force constants of an adsorbate by finite differences in our DFT code, 9 runs (75 to 120 atoms): 226 to 373 s each on 16 vCPUs (AMD EPYC)."]}